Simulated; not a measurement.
{"formula": "YRh3As", "space_group": "I4mm", "property": "orbital make-up of the electronic states", "method": {"name": "r²SCAN, with Löwdin's projections of the states", "program": "our DFT code", "known_error": "In our tests on 61 crystals, our DFT code and VASP agreed within 0.05 eV on a centre and 1 point on a share nine times in ten, but another choice of orbitals often changes a share by 10 to 60% of itself, and typically moves a centre by 0.1 eV, or by 0.3 for an early metal's d and 0.7 for a metal's p."}, "notes": ["Our DFT code projects the states on free atoms' orbitals, made orthogonal by Löwdin's method, and our own script averages over energy, so counts and shares are approximate.", "A shell's centre is the mean energy of the middle 80% of its filled states, over all its element's atoms, and its marks are the means around their 10% and 90% points. Its count includes its share of the bonds, so a formally empty shell has one too.", "Energies are from the Fermi level, and states are counted down to −12 eV, or −17 for Y 4d, As 4s and As 4p. A shell may have gaps between its marks, so its centre is a mean and needn't be a level. Weight in a distant band can pull a mark far out, and the centre too.", "Densities of states are of both spins, and are converged to about 5%, except beside narrow peaks and in dips. Those at the Fermi level are averaged over about 0.1 eV, so beside a steep edge they take in its tail.", "The rest of the states lies in shells that aren't named, such as most elements' outer s, or in no orbital, as between the atoms. Most metals' empty p shells aren't projected on, so their neighbours' counts and shares take in part of that weight.", "The d shell of Y is wide enough to take in part of the neighbours' states, so its weight in the filled states and at the Fermi level can be too high."], "structure": {"cell": {"a": 3.993, "c": 10.805}, "sites": [["Y", "2a", 0, 0, 0], ["Rh", "2a", 0, 0, 0.4176], ["Rh", "4b", 0, 0.5, 0.2543], ["As", "2a", 0, 0, 0.6312]], "relaxed_in": "r²SCAN", "starting_structure": "a calculated one from the Alexandria database"}, "values": {"filled_shells": {"Y 4d": {"electrons_per_atom": 1.9, "centre_eV": -2.51, "lower_mark_eV": -6.5, "upper_mark_eV": -0.5}, "Rh 4d": {"electrons_per_atom": 8.3, "centre_eV": -2.44, "lower_mark_eV": -4.6, "upper_mark_eV": -0.6}, "As 4s": {"electrons_per_atom": 1.5, "centre_eV": -12.39, "lower_mark_eV": -12.7, "upper_mark_eV": -9.0}, "As 4p": {"electrons_per_atom": 3.4, "centre_eV": -4.83, "lower_mark_eV": -5.9, "upper_mark_eV": -1.7}}, "states_at_the_fermi_level_per_eV_per_atom": 0.46, "mean_states_per_eV_per_atom_in_ranges_from_the_fermi_level": {"−1.5 to 0 eV": 1.23, "−0.3 to 0 eV": 0.88, "0 to 0.3 eV": 0.46, "0 to 1.5 eV": 0.47}, "shares_at_the_fermi_level_percent": {"Rh 4d": 65, "Y 4d": 10, "As 4p": 9, "As 4s": 1, "the rest": 14}, "states_at_the_fermi_level_per_eV_per_atom_of_its_element": {"Y 4d": 0.24, "Rh 4d": 0.5, "As 4s": 0.032, "As 4p": 0.22}}, "ground_state": {"method": "r²SCAN", "program": "our DFT code", "energy_above_hull_meV_per_atom": 39, "magnetic_order": "none"}, "notes_on_the_results": {"notes": ["Within 1.5 eV of the Fermi level the density of states, per eV and atom and averaged over about 0.1 eV, is highest (1.95) at −0.85 eV. It stays above half of that from −2.28 to −0.43 eV, which reaches beyond those 1.5 eV. Within 1.5 eV of the Fermi level it is lowest (0.37) at +0.70 eV."]}, "run_times": {"this_property": ["Our DFT code, r²SCAN single point with density of states (5 atoms, 10×10×10 k-mesh, 18×18×18 k-mesh for the density of states): 20 s on 16 vCPUs (AMD EPYC)."]}}